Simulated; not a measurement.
{"formula": "SrAg2PdF6", "space_group": "P2_1/c", "property": "orbital make-up of the electronic states", "method": {"name": "r²SCAN, with Löwdin's projections of the states", "program": "our DFT code", "known_error": "In our tests on 61 crystals, our DFT code and VASP agreed within 0.05 eV on a centre and 1 point on a share nine times in ten, but another choice of orbitals often changes a share by 10 to 60% of itself, and typically moves a centre by 0.1 eV, or by 0.3 for an early metal's d and 0.7 for a metal's p."}, "notes": ["Our DFT code projects the states on free atoms' orbitals, made orthogonal by Löwdin's method, and our own script averages over energy, so counts and shares are approximate.", "A shell's centre is the mean energy of the middle 80% of its filled states, over all its element's atoms, and its marks are the means around their 10% and 90% points. Its count includes its share of the bonds, so a formally empty shell has one too.", "What a shell has below the lowest energy that is counted, as in the 2s bands of N, O and F, is left out, so its count can be short.", "Energies are from the valence-band top, and states are counted down to −12 eV. A shell may have gaps between its marks, so its centre is a mean and needn't be a level. Weight in a distant band can pull a mark far out, and the centre too.", "The shares of the highest filled and the lowest empty state are means over any states that are degenerate with them. Those within 0.3 eV can differ, since a flatter band nearby can outweigh that state.", "The rest of the states lies in shells that aren't named, such as most elements' outer s, or in no orbital, as between the atoms. Most metals' empty p shells aren't projected on, so their neighbours' counts and shares take in part of that weight.", "The empty d shell of Sr is projected on for the shares, and not for the counts.", "The d shell of Sr is wide enough to take in part of the neighbours' states, so its weight in the filled states can be too high.", "The remaining notes are on the crystal's structure and ground state.", "r²SCAN puts Cu's and Ag's filled d levels too high, so such a compound's gap is typically 1 to 2 eV too narrow, and can close."], "values": {"filled_shells": {"Ag 4d": {"electrons_per_atom": 9.9, "centre_eV": -1.4, "lower_mark_eV": -3.1, "upper_mark_eV": -0.6}, "Pd 4d": {"electrons_per_atom": 8.4, "centre_eV": -2.01, "lower_mark_eV": -6.0, "upper_mark_eV": -0.6}, "F 2p": {"electrons_per_atom": 5.7, "centre_eV": -4.26, "lower_mark_eV": -6.0, "upper_mark_eV": -1.9}}, "shares_within_0.3_eV_of_the_valence_band_top_percent": {"Ag 4d": 49, "Pd 4d": 28, "F 2p": 19, "Sr 4d": 1, "the rest": 4}, "shares_within_0.3_eV_of_the_conduction_band_bottom_percent": {"Pd 4d": 59, "F 2p": 31, "Ag 4d": 2, "Sr 4d": 1, "the rest": 7}, "shares_of_the_highest_filled_state_percent": {"Ag 4d": 50, "Pd 4d": 25, "F 2p": 21, "Sr 4d": 1, "the rest": 3}, "shares_of_the_lowest_empty_state_percent": {"Pd 4d": 59, "F 2p": 29, "Sr 4d": 2, "Ag 4d": 1, "the rest": 9}}, "structure": {"cell": {"a": 4.201, "b": 6.037, "c": 12.336, "beta": 99.37}, "sites": [["Ag", "4e", 0.3183, 0.0796, 0.7289], ["Sr", "2a", 0, 0, 0], ["Pd", "2d", 0.5, 0, 0.5], ["F", "4e", 0.1013, 0.6283, 0.9193], ["F", "4e", 0.172, 0.0166, 0.1989], ["F", "4e", 0.4376, 0.1993, 0.9347]], "relaxed_in": "r²SCAN", "starting_structure": "a calculated one from the Alexandria database"}, "ground_state": {"method": "r²SCAN", "program": "our DFT code", "energy_above_hull_meV_per_atom": 58, "magnetic_order": "none"}, "run_times": {"this_property": ["Our DFT code, r²SCAN single point with density of states, 2 runs (20 atoms, 72 k-points, 630-point k-mesh for the density of states): 41 to 43 s each on 16 vCPUs (AMD EPYC).", "Of these, the runs added for the analysis of the shells (methods run: r²SCAN) used 11 vCPU-minutes.", "Of these, the runs added for the analysis of the band edges (methods run: r²SCAN) used 11 vCPU-minutes.", "A calculation may also rest on runs that weren't added for it."]}}